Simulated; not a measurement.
{"formula": "SrIrIn6", "space_group": "Pmma", "property": "relaxed structure and formation energy", "method": {"name": "r²SCAN", "program": "dft", "known_error": "On alloys and other crystals with few anions or none in our tests, it missed measured formation enthalpies by 0.05 eV per atom and volumes by 1.5% on average. Its competing phases and elements may have used one too. Put on one zero, their energies agreed within 0.13 meV per atom in nine of ten, but about one magnetic run in fifty ended in another state."}, "notes": ["A learned potential took the relaxation's first steps, and DFT finished it. No distortion of lower symmetry was looked for, except any that an order of spins or orbitals brings, so the crystal may be unstable against one.", "The values with spin–orbit coupling rest on a further run, with no atom moved. All the others leave it out.", "The hull is built from a list of measured and predicted phases of these elements, in the same method. Most of those were relaxed by a learned potential and then loosely by DFT, which in a few left the potential's cell as it was.", "In our tests the cohesive energies of 22 transition metals missed by 0.4 eV per atom on average, and a compound carries its elements' errors in proportion.", "The states at the Fermi level are averaged over about 0.1 eV.", "A label such as In1 counts that element's sites, in the structure's order.", "Our list of phases has no other structure of this formula, so none was compared."], "values": {"formation_energy_eV_per_atom": -0.39, "energy_above_hull_meV_per_atom": 0, "cohesive_energy_eV_per_atom": 3.3, "band_gap_eV": 0.0, "states_at_fermi_level_per_eV_per_atom": 0.26, "unenhanced_sommerfeld_coefficient_mJ_per_K2_per_mol_of_atoms": 0.6, "density_g_per_cm3": 8.1, "volume_Å3_per_atom": 24.83, "magnetic_order": "none", "formation_energy_with_spin_orbit_eV_per_atom": -0.389, "band_gap_with_spin_orbit_eV": 0.0, "states_at_fermi_level_with_spin_orbit_per_eV_per_atom": 0.26, "dimensions_of_bonding": 3, "is_polar": false, "nearest_neighbours_Å": {"Ir–In": 2.62, "In–In": 3.02, "Sr–In": 3.27}, "neighbours": {"Sr": "13 In at 3.27 to 3.78 Å", "Ir": "9 In at 2.62 to 2.94 Å", "In1": "2 Ir at 2.62 Å (180° apart), 8 In (4 at 3.09 and 4 at 3.24 Å) and 2 Sr at 3.78 Å", "In2": "6 In (2 at 3.02 and 4 at 3.25 Å) and 4 Sr at 3.76 Å", "In3": "1 Ir at 2.72 Å, 8 In (4 at 3.25 and 4 at 3.31 Å) and 1 Sr at 3.27 Å", "In4 and In5": "2 Ir at 2.84 to 2.94 Å, 8 In at 3.02 to 3.31 Å and 2 Sr at 3.45 to 3.53 Å"}, "lowest_mixture_of_other_formulas": [{"formula": "SrIr2In8", "space_group": "Pbam", "share_of_atoms": 0.688, "formation_energy_eV_per_atom": -0.379, "structure_is_from": "the Materials Project"}, {"formula": "SrIn4", "space_group": "I4/mmm", "share_of_atoms": 0.312, "formation_energy_eV_per_atom": -0.407, "structure_is_from": "the Materials Project"}], "energy_above_that_mixture_meV_per_atom": -3}, "structure": {"cell": {"a": 8.554, "b": 4.376, "c": 10.613}, "sites": [["Sr", "2e", 0.25, 0, 0.2937], ["Ir", "2e", 0.25, 0, 0.8579], ["In", "2a", 0, 0, 0], ["In", "2d", 0, 0.5, 0.5], ["In", "2e", 0.25, 0, 0.6021], ["In", "2f", 0.25, 0.5, 0.0428], ["In", "4j", 0.0612, 0.5, 0.7802]], "relaxed_in": "r²SCAN", "before_relaxation": {"source": "a calculated one from the Open Quantum Materials Database", "space_group": "Pmma", "cell": {"a": 8.577, "b": 4.375, "c": 10.711}, "sites": [["Sr", "2e", 0.25, 0, 0.294], ["Ir", "2e", 0.25, 0, 0.8571], ["In", "2a", 0, 0, 0], ["In", "2d", 0, 0.5, 0.5], ["In", "2e", 0.25, 0, 0.6012], ["In", "2f", 0.25, 0.5, 0.0435], ["In", "4j", 0.0596, 0.5, 0.7795]]}}, "notes_on_the_results": {"notes": ["The formation energy is relative to fcc Sr (ferromagnetic in r²SCAN, unlike the real metal; the moments lower it by about 8 meV per atom), fcc Ir and tetragonal In.", "The relaxed crystal is itself among the listed phases, one from OQMD.", "No lower state came from starting with parallel or opposed spins."]}, "run_times": {"relaxation_and_ground_state": ["r²SCAN single point, 4 runs (16 atoms): from 19 s (96 k-points, light settings) to 25 s (36 k-points, spin-polarised) on 4 vCPUs (AMD EPYC), summing to 84 s.", "r²SCAN single point, 8 runs: from 10 s (16 atoms, 84 k-points, spin-polarised, light settings) to 23 s (32 atoms, 40 k-points, spin-polarised, light settings) on 16 vCPUs (AMD EPYC), summing to 2.1 min.", "r²SCAN relaxation (16 atoms, 108 k-points, 5 steps): 15 s on 16 vCPUs (AMD EPYC).", "r²SCAN single point with band energies (16 atoms, 120 k-points, bands at 135 k-points): 26 s on 16 vCPUs (AMD EPYC).", "r²SCAN single point with density of states (16 atoms, 72 k-points, 576-point k-mesh for the density of states): 20 s on 16 vCPUs (AMD EPYC).", "r²SCAN+SOC single point with density of states (16 atoms, 72 k-points, 576-point k-mesh for the density of states): 91 s on 16 vCPUs (AMD EPYC).", "Together these used 80 vCPU-minutes."]}}